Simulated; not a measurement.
{"formula": "Sc2TiIr3", "space_group": "Cmmm", "property": "Mössbauer parameters", "of": {"nucleus": "193Ir"}, "method": {"name": "r²SCAN", "program": "dft", "known_error": "These runs use's own PAW data, which differ from the ground state's."}, "notes": ["Spin–orbit coupling is left out, which can move the gradients at and beside Ir. In our tests it moved some heavy elements' by next to nothing, and Bi's in Bi₂Se₃ by over half."], "values": {"sites": {"Ir1": {"isomer_shift_mm_per_s": 1.02, "quadrupole_splitting_mm_per_s": 1.18, "Vzz_1e21_V_per_m2": 7.31, "asymmetry": 0.55, "Vzz_axis": "along b"}, "Ir2": {"isomer_shift_mm_per_s": 1.44, "quadrupole_splitting_mm_per_s": -1.45, "Vzz_1e21_V_per_m2": -9.37, "asymmetry": 0.18, "Vzz_axis": "along c"}}, "mean_isomer_shift_mm_per_s": 1.3}, "structure": {"cell": {"a": 4.575, "b": 13.762, "c": 3.07}, "sites": [["Sc", "4i", 0, 0.3319, 0], ["Ti", "2a", 0, 0, 0], ["Ir", "2c", 0.5, 0, 0.5], ["Ir", "4j", 0, 0.1549, 0.5]], "relaxed_in": "r²SCAN", "starting_structure": "a calculated one from the Alexandria database"}, "ground_state": {"method": "r²SCAN", "program": "dft", "energy_above_hull_meV_per_atom": 38, "magnetic_order": "none"}, "notes_on_the_results": {"notes": ["The parameters are for atoms at rest. Velocities are for the γ ray of 73 keV. The splitting has the sign of eQVzz, for the ground level's tabulated quadrupole moment Q of +751 mb (Stone, IAEA, INDC(NDS)-0833, 2021). A site's number counts its element's sites in the structure's order.", "By Löwdin's projections in the DFT code, Ir1's d orbitals hold 8.07 electrons, and dxy + dx²−y² − (dxz + dyz)/2 − dz² is −0.11, with z along the axis of Vzz; Ir2's d orbitals hold 8.10 electrons, and dxy + dx²−y² − (dxz + dyz)/2 − dz² is +0.08, with z along the axis of Vzz. These counts move charge from anions to cations, so they compare only between sites with like neighbours, and to about 0.03 electron. A positive imbalance makes Vzz more positive, but uneven p orbitals, which aren't counted, often outweigh it.", "The isomer shift is against Ir metal, from the density at the nucleus by a straight line that is fitted to the measured shifts of 7 sites. So few sites make the known error itself unsure, and five of them are complex ions, which we calculated in salts of our own choice.", "The remaining notes are on the crystal's structure and ground state.", "Another structure of this formula, one built by analogy with a form of Sc₂HfIr₃, in space group P4/mmm, lies 21 meV per atom below the crystal."]}, "run_times": {"this_property": ["r²SCAN single point with electric field gradients (6 atoms, 3,888 k-points): 2.6 min on 4 vCPUs (Intel Xeon).", "r²SCAN single point with electric field gradients on a coarser k-mesh as a check (6 atoms, 1,950 k-points): 64 s on 4 vCPUs (Intel Xeon).", "r²SCAN single point (6 atoms, 936 k-points): 31 s on 4 vCPUs (Intel Xeon).", "Together these used 17 vCPU-minutes."]}}